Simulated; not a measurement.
{"formula": "Y4TiSi2O9F6", "space_group": "Cmcm", "property": "vacancy", "of": {"defect": "Si vacancy", "charge": 0}, "method": {"name": "r²SCAN supercell, relaxed in a fixed cell", "program": "dft", "known_error": "In 25 pure metals the vacancy's energy was 0.3 eV from the measured one on average and up to 1.1 eV off, and five vacancies other than O's in compounds with a gap were 0.2 to 1.1 eV too low; no alloy or metallic compound was checked, and of magnetic compounds only two oxides, whose O vacancies were 0.3 and 0.9 eV too high."}, "notes": ["It is in a supercell of 88 atoms that repeats every 10.6 Å.", "In the compound the chemical potential of Si is at most its element's, and wherever it is lower, the vacancy costs less by as much.", "Only the neutral defect was calculated, though in a crystal with a gap a charged one may cost less.", "The remaining notes are on the crystal's structure and ground state.", "In a wide-gap oxide of Ti, V, Nb, Ta, Mo or W, the gap in r²SCAN is typically 0 to 15% below the measured edge of absorption, by our tests."], "caution": "Some of these results are doubtful; see the notes after them.", "structure": {"cell": {"a": 14.89, "b": 10.583, "c": 7.05}, "sites": [["Y", "8g", 0.1301, 0.2071, 0.25], ["Y", "8g", 0.1462, 0.5645, 0.25], ["Ti", "4a", 0, 0, 0], ["Si", "8g", 0.157, 0.8797, 0.25], ["O", "4c", 0, 0.0631, 0.25], ["O", "8g", 0.2086, 0.0147, 0.25], ["O", "8g", 0.2189, 0.7533, 0.25], ["O", "16h", 0.0942, 0.1268, 0.5573], ["F", "4c", 0, 0.3042, 0.25], ["F", "4c", 0, 0.5898, 0.25], ["F", "16h", 0.1417, 0.3873, 0.0618]], "relaxed_in": "r²SCAN", "starting_structure": "a calculated one from the Materials Project"}, "values": {"formation_energy_with_its_atom_put_in_its_element_eV": 13.0, "element_as": "Si (space group Fd-3m)", "change_of_net_moment_muB": 0.0}, "ground_state": {"method": "r²SCAN", "program": "dft", "energy_above_hull_meV_per_atom": 0, "magnetic_order": "none"}, "notes_on_the_results": {"notes": ["Those differ slightly, which adds to the error of any difference between the runs, and can by itself fail a check.", "With no atom moved, it would take 18.75 eV in a run without spin, and perhaps far less with spin.", "Relaxing moves the nearest atoms: 4 O by between 0.56 Å inwards and 0.19 Å outwards. That counts only the distance from the site, and the whole move is up to 1.83 Å. The distances that shorten by 0.4 Å or more, to under 3.6 Å, are 1 O–O from 2.77 to 1.43 Å, 1 O–O from 2.64 to 1.45 Å, 1 O–Y from 4.39 to 2.87 Å, 1 O–Y from 4.85 to 3.31 Å, 1 O–Y from 4.04 to 3.35 Å, 1 O–O from 3.54 to 2.92 Å and 2 more, which may include new bonds.", "The crystal's gap in r²SCAN is 3.29 eV, and the vacancy leaves 2.0 electrons in it, about 1.2 eV above the valence band.", "A learned potential (PET-OMat) gave DFT its first guess. It also pushed the atoms around this vacancy to look for other minima, and the lowest that it reached in that way led DFT to a higher form. Nine further starting structures for DFT had a new bond or two between the vacancy's anions, or one anion moved into the empty site. One of the second kind gave the lowest form. Also relaxed: the same site from a starting structure with an anion in the empty site, 0.12 eV higher (its largest move is O's 1.47 Å, its shortest new contact is O–O at 1.44 Å and its highest filled level lies about 1.6 eV above the valence band); the same site from a starting structure with an anion in the empty site, 0.21 eV higher (its largest move is O's 1.72 Å, its shortest new contact is O–O at 1.43 Å and its highest filled level lies about 1.4 eV above the valence band); the same site from a pushed guess, 0.96 eV higher (its largest move is O's 2.18 Å, its shortest new contact is O–O at 1.31 Å and its highest filled level lies about 0.5 eV above the valence band); the same site from the undistorted crystal, 1.30 eV higher; the same site from a starting structure with bonded anions, 1.37 eV higher; the same site from a starting structure with bonded anions, 1.41 eV higher; the same site from a starting structure with bonded anions, 2.01 eV higher; the same site from a starting structure with bonded anions, 2.08 eV higher."]}, "run_times": {"this_property": ["The learned potential PET-OMat, relaxations of a supercell with a vacancy (87 atoms, 1 defect position): 1.8 min on 16 vCPUs (AMD EPYC).", "r²SCAN relaxation in a fixed cell, 13 runs (8 k-points): from 43 s (87 atoms, 10 steps) to 4.5 min (87 atoms, 16 steps) on 16 vCPUs, summing to 26 min.", "r²SCAN single point, 24 runs: from 24 s (44 atoms, 54 k-points) to 2.5 min (87 atoms, 8 k-points, spin-polarised) on 16 vCPUs, summing to 27 min.", "r²SCAN single point (44 atoms, 16 k-points): 20 s on 4 vCPUs (Intel Xeon).", "r²SCAN single point (87 atoms, 8 k-points, spin-polarised): 5.8 min on 16 vCPUs (Intel Xeon).", "Together these used 16 vCPU-hours.", "Its runs, timed or not, include those on the perfect crystal, but not any shared ones behind its element's energy."]}}